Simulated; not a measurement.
{"formula": "SrPdPtGa5", "space_group": "Imm2", "property": "orbital make-up of the electronic states", "method": {"name": "r²SCAN, with Löwdin's projections of the states", "program": "our DFT code", "known_error": "In our tests on 61 crystals, our DFT code and VASP agreed within 0.05 eV on a centre and 1 point on a share nine times in ten, but another choice of orbitals often changes a share by 10 to 60% of itself, and typically moves a centre by 0.1 eV, or by 0.3 for an early metal's d and 0.7 for a metal's p."}, "notes": ["Our DFT code projects the states on free atoms' orbitals, made orthogonal by Löwdin's method, and our own script averages over energy, so counts and shares are approximate.", "A shell's centre is the mean energy of the middle 80% of its filled states, over all its element's atoms, and its marks are the means around their 10% and 90% points. Its count includes its share of the bonds, so a formally empty shell has one too.", "Energies are from the Fermi level, and states are counted down to −12 eV, or −17 for Ga 4s and Ga 4p. A shell may have gaps between its marks, so its centre is a mean and needn't be a level. Weight in a distant band can pull a mark far out, and the centre too.", "Densities of states are of both spins, and are converged to about 5%, except beside narrow peaks and in dips. Those at the Fermi level are averaged over about 0.1 eV, so beside a steep edge they take in its tail.", "The rest of the states lies in shells that aren't named, such as most elements' outer s, or in no orbital, as between the atoms. Most metals' empty p shells aren't projected on, so their neighbours' counts and shares take in part of that weight.", "The empty d shell of Sr is projected on for the shares, and not for the counts.", "The d shell of Sr is wide enough to take in part of the neighbours' states, so its weight at the Fermi level can be too high.", "These states are calculated without spin–orbit coupling, which would split Pt 5d."], "values": {"filled_shells": {"Pd 4d": {"electrons_per_atom": 9.3, "centre_eV": -3.9, "lower_mark_eV": -5.4, "upper_mark_eV": -2.3}, "Pt 5d": {"electrons_per_atom": 9.0, "centre_eV": -4.01, "lower_mark_eV": -5.8, "upper_mark_eV": -2.1}, "Ga 4s": {"electrons_per_atom": 1.1, "centre_eV": -6.46, "lower_mark_eV": -9.9, "upper_mark_eV": -1.8}, "Ga 4p": {"electrons_per_atom": 2.2, "centre_eV": -3.58, "lower_mark_eV": -8.3, "upper_mark_eV": -0.6}}, "states_at_the_fermi_level_per_eV_per_atom": 0.26, "mean_states_per_eV_per_atom_in_ranges_from_the_fermi_level": {"−1.5 to 0 eV": 0.4, "−0.3 to 0 eV": 0.31, "0 to 0.3 eV": 0.24, "0 to 1.5 eV": 0.28}, "shares_at_the_fermi_level_percent": {"Ga 4p": 56, "Ga 4s": 10, "Sr 4d": 10, "Pt 5d": 9, "Pd 4d": 7, "the rest": 7}, "states_at_the_fermi_level_per_eV_per_atom_of_its_element": {"Sr 4d": 0.2, "Pd 4d": 0.15, "Pt 5d": 0.19, "Ga 4s": 0.042, "Ga 4p": 0.23}}, "structure": {"cell": {"a": 4.124, "b": 7.238, "c": 10.099}, "sites": [["Sr", "2a", 0, 0, 0], ["Pd", "2b", 0, 0.5, 0.2374], ["Pt", "2b", 0, 0.5, 0.7616], ["Ga", "2b", 0, 0.5, 0.001], ["Ga", "4d", 0, 0.1919, 0.6451], ["Ga", "4d", 0, 0.1925, 0.3501]], "relaxed_in": "r²SCAN", "starting_structure": "a calculated one from the Open Quantum Materials Database"}, "ground_state": {"method": "r²SCAN", "program": "our DFT code", "energy_above_hull_meV_per_atom": 41, "magnetic_order": "none"}, "notes_on_the_results": {"notes": ["Within 1.5 eV of the Fermi level the density of states, per eV and atom and averaged over about 0.1 eV, is highest (0.47) at −1.40 eV. Within 1.5 eV of the Fermi level it is lowest (0.23) at +0.15 eV."]}, "run_times": {"this_property": ["Our DFT code, r²SCAN single point with density of states, 2 runs (8 atoms, 10×10×10 k-mesh, 18×18×18 k-mesh for the density of states): 91 s to 1.7 min each on 16 vCPUs (AMD EPYC).", "Of these, the runs added for the analysis of the shells (methods run: r²SCAN) used 24 vCPU-minutes.", "Of these, the runs added for the analysis of the Fermi level (methods run: r²SCAN) used 27 vCPU-minutes.", "A calculation may also rest on runs that weren't added for it."]}}